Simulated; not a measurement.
{"formula": "Mg4Pd3Pt", "space_group": "R-3m", "property": "optical response and colour of a metal", "method": {"name": "r²SCAN", "program": "dft", "known_error": "In our tests on 21 metals, its reflectance near 633 nm missed the measured one by 4 percentage points in the median, but by 19 to 28 in copper, TiN and AuAl₂, and in an earlier test by 38 in VN."}, "notes": ["The spectrum is that of independent particles, without local fields or spin–orbit coupling. The free electrons' damping isn't calculated, but taken as 0.1 eV. The transitions between bands are smeared by 0.1 eV, and their lifetimes, which would smooth peaks and dips, are left out.", "A reflectance is a flat surface's at normal incidence, and the colour is that of its mirror reflection in daylight. They and ε are means over polarisations. The film is free-standing and has that mean ε, and the sunlight is AM1.5G. The sphere is far smaller than the wavelength, and a value for a range is a mean over photon energy.", "The lowest plasmon is taken as the first energy at which ε₁ rises through zero with an ε₂ under 2, or under 5 if that zero is sharp. The strongest peak of energy loss can lie far higher. Over 8 eV ε₁ often grazes zero, so the plasmon can be many eV wide, and another zero could have counted. Its energy hasn't been tested against measurement."], "structure": {"cell": {"a": 4.453, "c": 21.822}, "sites": [["Mg", "6c", 0, 0, 0.1256], ["Mg", "6c", 0, 0, 0.3756], ["Pd", "3a", 0, 0, 0], ["Pd", "6c", 0, 0, 0.2505], ["Pt", "3b", 0, 0, 0.5]], "relaxed_in": "r²SCAN", "starting_structure": "a calculated one from the Alexandria database"}, "values": {"unscreened_plasma_energy_of_free_electrons_eV": 6.5, "least_unscreened_plasma_energy_over_polarisations_eV": 6.43, "polarisation_of_plasmon_and_onset": "none, as they are those of the mean ε", "lowest_plasmon_eV": 15.07, "interband_onset_eV": null, "reflectance_percent": {"450 nm": 53, "550 nm": 64, "633 nm": 69, "650 nm": 70}, "permittivity_at_633_nm": {"ε1": -11, "ε2": 10}, "interband_ε2": {"0.5 eV": 122, "0.75 eV": 28, "1 eV": 14, "1.25 eV": 9.9, "1.5 eV": 10, "2 eV": 9.4, "3 eV": 8.2, "5 eV": 4.2}, "plasmonic_quality_−ε1/ε2_at_633_nm": 1.1, "colour_CIELAB": {"L*": 84, "a*": 0, "b*": 10, "C*": 10}, "sunlight_absorbed_by_an_opaque_piece_percent": 25, "daylight_through_a_10_nm_film_percent": 38, "width_of_hyperbolic_range_eV": 0.0, "absorption_of_a_small_sphere_in_water_um2_per_um3": {"400 to 700 nm": 28, "700 to 1350 nm": 3.5}, "mean_interband_ε2_from_800_to_2500_nm": 25}, "ground_state": {"method": "r²SCAN", "program": "dft", "energy_above_hull_meV_per_atom": 1, "magnetic_order": "none"}, "notes_on_the_results": {"notes": ["The free electrons' plasma energy is 6.50 eV (6.5 across c and 6.4 along c). The mean ε₁ first rises through zero at 6.81 eV, but with an ε₂ of 2.3 that is too damped to count as a plasmon. With such a loss a zero counts only if its width is under a fifth of its energy, and this one's width is 4.62 eV. The lowest zero that is sharp, or has little loss, is the plasmon at 15.07 eV.", "The mean ε₂ of the transitions between bands is already over 1 at 0.3 eV, the lowest energy that is looked at, so no onset is given. A clear window, in which it stays under 1 just above the plasmon, is looked for only where the plasmon lies under 5 eV.", "The absorption of a small sphere of it in water has no strong, clear peak between 0.5 and 5 eV, but rises to 111 μm² per μm³ by 5 eV. The sphere's plasmon needs ε₁ near −3.5 and a small ε₂."]}, "run_times": {"this_property": ["r²SCAN single point with independent-particle optics (8 atoms, 500 k-points, 59 empty bands, k·p interpolation between the k-points): 20 min on 4 vCPUs (AMD EPYC)."]}}